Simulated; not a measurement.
{"formula": "ZnGa6Al12", "space_group": "R-3", "property": "electric field gradients and quadrupole couplings", "method": {"name": "r²SCAN", "program": "dft", "known_error": "In our tests on 74 crystals, 83 quadrupole couplings of various elements lay typically 10% from the measured ones, and within 25% four times in five, though small ones can be far off."}, "notes": ["The gradients are for atoms at rest. Vzz is the tensor's principal value of largest size. A coupling is the size of eQVzz/h, for the isotope's tabulated quadrupole moment Q (Stone, IAEA, INDC(NDS)-0833, 2021). A site's number counts its element's sites in the structure's order."], "caution": "Some of these results are doubtful; see the notes after them.", "values": {"sites": {"Zn": {"Vzz_1e21_V_per_m2": -1.52, "asymmetry": 0.0, "isotope": "67Zn", "quadrupole_coupling_size_MHz": 4.47, "highest_NQR_line_MHz": 1.34}, "Ga": {"Vzz_1e21_V_per_m2": 2.52, "asymmetry": 0.66, "isotope": "69Ga", "quadrupole_coupling_size_MHz": 10.4, "highest_NQR_line_MHz": 5.59}, "Al1": {"Vzz_1e21_V_per_m2": 1.04, "asymmetry": 0.29, "Vzz_axis": "at 84° to its shortest bond (to Ga)", "isotope": "27Al", "quadrupole_coupling_size_MHz": 3.68, "highest_NQR_line_MHz": 1.09}, "Al2": {"Vzz_1e21_V_per_m2": 0.53, "asymmetry": 0.61, "Vzz_axis": "at 72° to its shortest bond (to Ga)", "isotope": "27Al", "quadrupole_coupling_size_MHz": 1.88, "highest_NQR_line_MHz": 0.529}}}, "structure": {"cell": {"a": 13.511, "c": 6.252}, "sites": [["Zn", "3a", 0, 0, 0], ["Ga", "18f", 0.0249, 0.4125, 0.0688], ["Al", "18f", 0.0414, 0.8988, 0.3298], ["Al", "18f", 0.0724, 0.8404, 0.9158]], "relaxed_in": "r²SCAN", "starting_structure": "a calculated one from the Alexandria database"}, "ground_state": {"method": "r²SCAN", "program": "dft", "energy_above_hull_meV_per_atom": 116, "magnetic_order": "none"}, "notes_on_the_results": {"notes": ["By Löwdin's projections, Al1's p orbital along the axis of Vzz holds 0.68 electrons, and the two across it 0.71 each on average; Al2's p orbital along the axis of Vzz holds 0.64 electrons, and the two across it 0.65 each on average. These counts move charge from anions to cations, so they compare only between sites with like neighbours, and to about 0.03 electron. In our tests an imbalance of under 0.2 electron followed the gradient poorly.", "At Zn and Ga, a coarser mesh of k-points may change the gradient by up to a quarter, or by 0.04 × 10²¹ V/m² where it is small."]}, "run_times": {"this_property": ["r²SCAN single point with electric field gradients, 2 runs (19 atoms): 9 s (320 k-points) and 17 s (640 k-points) on 16 vCPUs (AMD EPYC).", "r²SCAN single point (19 atoms, 320 k-points): 15 s on 16 vCPUs (AMD EPYC).", "Together these used 11 vCPU-minutes."]}}